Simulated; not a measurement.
{"formula": "PrZnSbO", "space_group": "P4/nmm", "property": "surface energy and band edges", "of": {"face": "(0 0 1)", "termination": "half a plane of Zn, with Sb at 1.72 Å beneath it as cut"}, "method": {"name": "r²SCAN on a slab, with HSE06 for the band edges that are marked so", "program": "our DFT code", "known_error": "In our tests on ten faces, ionisation energies were on average 0.4 eV off in HSE06 and 0.8 in r²SCAN, and up to 1.1 and 1.7 too low (MgO), and seven faces' affinities 0.3 and 0.4 eV off on average, and up to 0.9 and 1.2; the surface energy is untested."}, "notes": ["The band edges given are the crystal's own.", "The surface stress is rough: in our test on one face of a metal, it went from 0.8 to 1.9 N/m with the mesh and the thickness.", "The cut leaves half of one plane on each side, and a face that ends in a whole plane can have very different values.", "The cut breaks 22.7 Zn–Sb (2.71 Å) bonds per nm², besides 11.3 Zn–Zn (2.97 Å) contacts, for the two new faces together.", "The band edges leave out the 4f levels of Pr, which may really lie in the gap and set the ionisation energy or the affinity.", "The slab is bare and stoichiometric. A learned potential (PET-OMat) chose its cut and starting positions, from which r²SCAN relaxed it, with its middle held. A reconstruction may have been missed.", "The remaining notes are on the crystal's structure and ground state.", "Pr is calculated as trivalent, with its 4f electrons held in the core, so their moment and levels are left out. Its PAW file is pslibrary's, regenerated with an added f projector that was set by agreement with VASP.", "Pr's filled 4f level can really lie above the anions' bands, and narrow the gap greatly.", "The ground state's band edges weren't searched for again with spin–orbit coupling, so its gap with that may be too wide. The ground state's two gaps alone don't show whether spin–orbit coupling has inverted the bands.", "With spin–orbit coupling a gap in r²SCAN is usually too narrow, unless the bands are inverted, so it needn't be nearer the real one than the gap without.", "The ground state's values with spin–orbit coupling are our DFT code's without it, plus the changes that VASP finds in r²SCAN, since our DFT code can't add it with our PAW files that hold 4f electrons in the core."], "caution": "Some of these results are doubtful; see the notes after them.", "structure": {"origin_choice": 2, "cell": {"a": 4.198, "c": 9.61}, "sites": [["Pr", "2c", 0.25, 0.25, 0.3811], ["Zn", "2a", 0.75, 0.25, 0], ["Sb", "2c", 0.25, 0.25, 0.821], ["O", "2b", 0.75, 0.25, 0.5]], "relaxed_in": "r²SCAN", "starting_structure": "a calculated one from the Materials Project", "slab": {"atoms": 48, "thickness_A": 28.8, "surface_cell": {"a": 5.94, "b": 5.94, "gamma": 90.0}}}, "values": {"surface_energy_J_per_m2": 0.93, "ionisation_energy_eV": 4.69, "electron_affinity_eV": 4.31, "ionisation_energy_hse06_eV": 4.73, "electron_affinity_hse06_eV": 3.98, "work_function_eV": 4.66, "gap_at_face_eV": 0.0, "tensile_surface_stress_averaged_over_directions_N_per_m": -0.3, "outer_atoms_move_out_from_slab_middle_A": {"Zn": -0.94}}, "ground_state": {"method": "r²SCAN", "program": "our DFT code", "energy_above_hull_meV_per_atom": 0, "magnetic_order_without_4f_moments": "none"}, "notes_on_the_results": {"notes": ["The face has states of its own at the Fermi level. Moments or a larger reconstruction could open a gap and lower the energy.", "HSE06 was run on a mesh that is coarse for a slab with no gap, so its band edges are less sure.", "The values leave out spin–orbit coupling, which takes the crystal's gap from 0.38 to 0.15 eV, and can move both band edges. If it inverts the bands, the real face may have states that cross the gap.", "Another cut of this face, which the learned potential puts about as low or lower, wasn't calculated to the end or failed a check.", "The remaining notes are on the crystal's structure and ground state.", "Without spin–orbit coupling, a narrow gap in r²SCAN of a compound of Sb, Te, Hg or Tl can be too wide as well as too narrow."]}, "run_times": {"this_property": ["The learned potential PET-OMat, first guess at the structure, which DFT may not use (8 atoms): 12 s on 4 vCPUs (AMD EPYC).", "The learned potential PET-OMat, screening and relaxations of candidate slabs, 3 runs (at most 128 atoms): from 29 s (1 face) to 3.1 min (12 faces) on 16 vCPUs, summing to 4.2 min.", "Our DFT code, r²SCAN relaxation in a fixed cell, 9 runs (cell with vacuum): from 25 s (24 atoms, 18 k-points, 5 steps) to 88 s (48 atoms, 49 k-points, 3 steps) on 16 vCPUs, summing to 7.0 min.", "Our DFT code, r²SCAN single point, 10 runs: from 16 s (16 atoms, 700 k-points) to 97 s (48 atoms, 100 k-points, cell with vacuum) on 16 vCPUs, summing to 6.0 min.", "Our DFT code, r²SCAN single point, 9 runs: from 9 s (8 atoms, 196 k-points) to 46 s (32 atoms, 16 k-points, cell with vacuum) on 4 vCPUs (AMD EPYC), summing to 4.4 min.", "Our DFT code, r²SCAN single point with band energies, 3 runs (21 k-points, bands at 21 k-points, cell with vacuum): from 49 s (40 atoms) to 73 s (48 atoms) on 16 vCPUs (AMD EPYC), summing to 3.1 min.", "Our DFT code, r²SCAN single point with band energies (8 atoms, 147 k-points, bands at 1 k-point): 8 s on 4 vCPUs (AMD EPYC).", "Our DFT code, HSE06 single point with band energies, 2 runs (8 atoms, 147 k-points): 64 s (bands at 1 k-point) and 1.7 min (bands at 2 k-points) on 16 vCPUs (AMD EPYC).", "Our DFT code, HSE06 single point, 4 runs (cell with vacuum): from 14 min (24 atoms, 8 k-points) to 37 min (32 atoms, 16 k-points) on 16 vCPUs (AMD EPYC), summing to 96 min.", "Together these used 32 vCPU-hours.", "These runs were for 5 cuts of its faces together."]}}